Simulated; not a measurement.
{"formula": "Hf2Ni2Cu", "space_group": "P4/mbm", "property": "electric field gradients and quadrupole couplings", "method": {"name": "r²SCAN", "program": "our DFT code", "known_error": "In our tests on 74 crystals, 83 quadrupole couplings of various elements lay typically 10% from the measured ones, and within 25% four times in five, though small ones can be far off."}, "notes": ["The gradients are for atoms at rest. Vzz is the tensor's principal value of largest size. A coupling is the size of eQVzz/h, for the isotope's tabulated quadrupole moment Q (Stone, IAEA, INDC(NDS)-0833, 2021).", "Spin–orbit coupling is left out, which can move the gradients at and beside Hf. In our tests it moved some heavy elements' by next to nothing, and Bi's in Bi₂Se₃ by over half.", "The gradient at Ni is less sure than the known error says. In our repeats of gradients over 0.3 × 10²¹ V/m² that passed our other checks, our DFT code's and VASP's sizes differed by over a quarter at 17 of 48 sites of Ni and 12 of 44 of Ir, against 4% of all others."], "caution": "Some of these results are doubtful; see the notes after them.", "values": {"sites": {"Hf": {"Vzz_1e21_V_per_m2": -11.0, "asymmetry": 0.92, "isotope": "177Hf", "quadrupole_coupling_size_MHz": 896, "highest_NQR_line_MHz": 174}, "Ni": {"Vzz_1e21_V_per_m2": 6.6, "asymmetry": 0.12, "isotope": "61Ni", "quadrupole_coupling_size_MHz": 25.9, "highest_NQR_line_MHz": 13.0}, "Cu": {"Vzz_1e21_V_per_m2": 3.59, "asymmetry": 0.0, "Vzz_axis": "along c", "isotope": "63Cu", "quadrupole_coupling_size_MHz": 19.1, "highest_NQR_line_MHz": 9.56}}}, "structure": {"cell": {"a": 6.832, "c": 3.266}, "sites": [["Hf", "4g", 0.1746, 0.6746, 0], ["Ni", "4h", 0.3737, 0.8737, 0.5], ["Cu", "2b", 0, 0, 0.5]], "relaxed_in": "r²SCAN", "starting_structure": "a calculated one from the Alexandria database"}, "ground_state": {"method": "r²SCAN", "program": "our DFT code", "energy_above_hull_meV_per_atom": 69, "magnetic_order": "none"}, "notes_on_the_results": {"notes": ["By Löwdin's projections, Cu's d orbitals hold 9.67 electrons, and dxy + dx²−y² − (dxz + dyz)/2 − dz² is −0.04, with z along the axis of Vzz. These counts move charge from anions to cations, so they compare only between sites with like neighbours, and to about 0.03 electron. A positive imbalance makes Vzz more positive, but uneven p orbitals, which aren't counted, often outweigh it.", "At Hf and Ni, a coarser mesh of k-points may change the gradient by up to a quarter, or by 0.04 × 10²¹ V/m² where it is small.", "Where the asymmetry is near 1, Vzz's sign and axis say little."]}, "run_times": {"this_property": ["Our DFT code, r²SCAN single point with electric field gradients (10 atoms, 2,448 k-points): 40 s on 16 vCPUs (Intel Xeon).", "Our DFT code, r²SCAN single point with electric field gradients (10 atoms, 1,200 k-points): 1.9 min on 4 vCPUs (Intel Xeon).", "Our DFT code, r²SCAN single point (10 atoms, 550 k-points): 79 s on 4 vCPUs (Intel Xeon).", "Together these used 23 vCPU-minutes."]}}